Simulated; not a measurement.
{"formula": "CaRuSi2", "space_group": "P2_1/m", "property": "Mössbauer parameters", "of": {"nucleus": "99Ru"}, "method": {"name": "r²SCAN", "program": "dft", "known_error": "In our tests its isomer shifts missed 11 measured ones by 0.06 mm/s on average, of a range of 1.9."}, "notes": ["The parameters are for atoms at rest. Velocities are for the γ ray of 89.4 keV. The coupling is eQVzz, for the excited level's tabulated quadrupole moment Q of +231 mb (Stone, IAEA, INDC(NDS)-0833, 2021).", "The isomer shift is against Ru metal, from the density at the nucleus by a straight line that is fitted to the measured shifts of 11 sites. Four of those are complex ions, which we calculated in salts of our own choice. We haven't compared this nucleus's calculated couplings with measured ones."], "values": {"sites": {"Ru": {"isomer_shift_mm_per_s": -0.25, "quadrupole_coupling_mm_per_s": 0.34, "Vzz_1e21_V_per_m2": 4.41, "asymmetry": 0.3, "Vzz_axis": "along b"}}}, "structure": {"cell": {"a": 4.527, "b": 3.946, "c": 8.269, "beta": 102.19}, "sites": [["Ca", "2e", 0.0758, 0.25, 0.1975], ["Ru", "2e", 0.381, 0.25, 0.6145], ["Si", "2e", 0.4711, 0.25, 0.9095], ["Si", "2e", 0.8333, 0.25, 0.5105]], "relaxed_in": "r²SCAN", "starting_structure": "a calculated one from the Open Quantum Materials Database"}, "ground_state": {"method": "r²SCAN", "program": "dft", "energy_above_hull_meV_per_atom": 0, "magnetic_order": "none"}, "notes_on_the_results": {"notes": ["By Löwdin's projections, Ru's d orbitals hold 7.61 electrons, and dxy + dx²−y² − (dxz + dyz)/2 − dz² is −0.07, with z along the axis of Vzz. These counts move charge from anions to cations, so they compare only between sites with like neighbours, and to about 0.03 electron. A positive imbalance makes Vzz more positive, but uneven p orbitals, which aren't counted, often outweigh it."]}, "run_times": {"this_property": ["r²SCAN single point with electric field gradients, 2 runs (8 atoms): 11 s (1,260 k-points) and 24 s (2,816 k-points) on 16 vCPUs (AMD EPYC).", "r²SCAN single point (8 atoms, 616 k-points): 11 s on 16 vCPUs (AMD EPYC).", "Together these used 12 vCPU-minutes."]}}